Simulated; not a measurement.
{"material": "amorphous SiO₂/largely crystalline HfO₂ with an oxide layer of 50% Mo and 50% Pm", "family": "dipole layers between amorphous silica and largely crystalline hafnia", "design": {"dopant": "Mo", "codopant": "Pm", "share": 50}, "added_cations_1e14_per_cm2": {"Mo": 3.63, "Pm": 3.63}, "method": "Learned potentials made this structure. NEP89 quenched the two films, and PET-MAD relaxed them, and then, with every mass set to 25 u, melted the middle of the stack at 5000 K, held it at 3200 K for 4.5 ps, cooled it to 1400 K in 9 ps and then to 100 K, and relaxed it. r²SCAN in our DFT code at 500 eV (PAW, Γ point, dipole correction) then relaxed it for up to 12 steps, towards 0.12 eV/Å. Atoms tagged 0 stayed where the potentials put them, and those tagged 2 moved as one body. The undoped stacks' and crystalline oxides' values were calculated beforehand in our DFT code, with the same PAW files. A threshold shift is the vacuum step of a blank, which is the same stack with a layer of HfO₂, less this stack's. The learned potential is poor for open 4f shells, so it melted La in place of Pm, and only the DFT relaxation tells the two apart. There Pm is trivalent, with its 4f electrons held in the core, so their levels are left out of the gap.", "check_against_measurements": "This method missed its check: for six elements, differences between mean shifts were 0.32 V off, where 0.25 was allowed and predicting no change gives 0.44. That supports a large change's direction, and not its size. The other quantities are unchecked. No measured shift was compared for Mo. No measured shift was compared for Pm.", "limits": "There is no silicon channel, gate metal or fixed charge, and the layer was put at the interface by hand. The potentials have no explicit long-range electrostatics. PET-MAD's energies favour large dipoles more than r²SCAN's do, so it probably exaggerates differences between layers. The slab's free faces can set its gap. The melt's height is fixed by an assumed volume for each oxide, which the added thickness mostly repeats.", "note": "This is one small glass. Its step scatters from glass to glass by 0.6 to 1.2 V, depending on the layer, so only the mean of many is a prediction. A state's shares are as our DFT code divides it among the atoms, and another division would give other shares.", "caution": "Some of these results are doubtful; see the notes after them.", "zero_of_the_shifts": "The blank only adds HfO₂ to HfO₂, which should shift nothing, yet its vacuum step lies 0.26 ± 0.05 V from that of the stack with no layer, for an unknown cause. So the zero of these shifts is unsure by about that much, and those from the blank were mostly more negative than the measured ones.", "threshold_shift_of_all_cells_V": {"mean": -0.366, "standard_error": 0.074, "cells": 124, "mean_from_the_stack_with_no_layer": -0.095}, "r2SCAN": {"vacuum_step_hafnia_less_silica_eV": -0.561, "slab_gap_eV": 2.785, "highest_filled_state_shares": {"O": 0.95, "Si": 0.0, "Hf": 0.05, "Pm": 0.0, "Mo": 0.0}, "lowest_empty_state_shares": {"O": 0.4, "Si": 0.0, "Hf": 0.01, "Pm": 0.02, "Mo": 0.57}, "threshold_shift_V": -0.729, "largest_force_left_eV_per_angstrom": 0.103, "dopants": {"Mo": {"effective_coordination_number": 3.96, "oxygen_bond_angstrom": 1.773, "share_of_its_oxygens_on_Si": 0.07, "share_of_its_oxygens_on_Hf": 0.2}, "Pm": {"effective_coordination_number": 5.22, "oxygen_bond_angstrom": 2.317, "share_of_its_oxygens_on_Si": 0.25, "share_of_its_oxygens_on_Hf": 0.3}}, "Si_O_Si_bridges": 45, "oxygens_on_one_Si": 6, "O_O_bonds": 0}, "structure_from_the_learned_potentials": {"cell_angstrom": [10.5, 10.5, 30.0], "elements": "O O O Si O Si Si Si Si O O O Si O O Si O O Si O Si O O Si O Si O Si O Si O O O O O Si O O Si O Si O O O O O O Si O O O O O O O Si O Si Si Si Si O Si O O O O O Si O O O O Hf O Hf Hf O O O O O O O O O Hf Hf O O O Hf O Hf O O O O Hf O Hf O O O Hf O Hf Hf O O O O Hf Hf Hf O Hf Hf O Hf O O O Hf Hf Hf O O O Hf O Hf O O O O O O O O Hf O O O Pm O Mo O O O O Pm O O O O O O O O Pm Mo O Mo O O Pm O Mo O", "tags": "10100111100101111100001100001000111111010101001000010001111010110101010022122122122221112121112222212211211121221221111211112212122111212111122211111111111111111111111111", "positions_angstrom": [[3.004, 1.353, 13.736], [8.64, 5.703, 7.51], [4.303, 9.889, 8.498], [5.654, 4.928, 6.701], [6.681, 10.021, 8.81], [5.455, 0.511, 8.796], [0.163, 4.241, 13.003], [3.958, 2.569, 13.37], [1.532, 4.764, 9.189], [6.353, 4.644, 8.147], [8.553, 8.902, 7.392], [0.698, 2.872, 12.23], [1.719, 0.686, 8.492], [10.05, 10.422, 12.206], [7.03, 5.874, 11.521], [8.991, 0.472, 11.153], [3.668, 7.961, 10.224], [9.418, 1.918, 10.569], [2.967, 1.622, 5.922], [2.766, 3.223, 5.611], [8.082, 9.222, 8.89], [2.188, 3.916, 7.98], [7.656, 7.838, 9.698], [0.411, 2.517, 10.666], [8.873, 7.211, 5.363], [7.969, 4.474, 8.357], [9.904, 9.843, 5.351], [2.728, 4.519, 6.565], [8.85, 4.723, 17.241], [0.227, 0.651, 5.892], [0.451, 7.987, 6.733], [4.494, 1.259, 5.429], [9.197, 4.581, 12.34], [9.152, 9.953, 9.852], [8.415, 4.533, 9.854], [3.215, 8.761, 8.92], [1.459, 1.595, 9.822], [3.86, 6.294, 12.238], [8.563, 2.838, 5.969], [3.424, 8.829, 12.653], [8.208, 5.837, 5.94], [7.447, 0.637, 11.662], [2.876, 1.287, 7.516], [5.3, 1.758, 12.807], [8.455, 3.114, 7.583], [5.592, 3.574, 5.835], [3.446, 3.684, 12.31], [9.53, 8.482, 6.179], [0.432, 0.506, 7.508], [6.58, 5.996, 5.892], [1.726, 0.815, 5.23], [1.912, 9.708, 9.173], [4.114, 5.325, 6.826], [0.811, 6.047, 8.519], [7.326, 1.817, 5.554], [7.289, 7.463, 11.265], [5.844, 8.112, 11.718], [4.24, 7.801, 11.738], [2.824, 5.114, 11.884], [1.43, 6.865, 7.267], [6.277, 1.77, 11.506], [1.761, 5.754, 6.116], [7.902, 4.527, 11.376], [0.385, 3.919, 9.884], [8.563, 4.352, 5.284], [5.374, 1.333, 10.206], [5.712, 1.647, 7.668], [2.663, 5.14, 10.268], [5.797, 2.002, 6.097], [10.36, 0.669, 15.6], [2.737, 7.598, 7.897], [9.898, 2.016, 5.588], [8.231, 3.028, 22.956], [9.705, 10.027, 24.341], [4.033, 9.953, 19.069], [9.707, 3.027, 24.341], [1.868, 8.277, 23.238], [9.365, 6.693, 18.935], [0.501, 4.775, 24.709], [2.981, 6.527, 22.953], [5.837, 8.031, 14.994], [5.702, 6.529, 22.759], [8.56, 1.278, 24.77], [3.308, 4.777, 24.767], [8.229, 6.53, 22.957], [3.975, 6.653, 19.062], [5.693, 3.102, 20.686], [2.886, 8.307, 19.56], [0.5, 8.278, 24.712], [6.826, 8.282, 21.044], [5.7, 10.027, 22.76], [5.479, 10.034, 20.602], [6.848, 6.452, 19.152], [0.158, 6.55, 20.598], [0.454, 3.026, 22.753], [5.749, 1.277, 24.716], [2.983, 3.027, 22.953], [8.56, 8.279, 24.77], [4.454, 3.026, 24.343], [4.403, 1.468, 20.539], [7.118, 1.278, 23.245], [3.307, 1.278, 24.766], [2.535, 5.525, 15.376], [9.281, 10.005, 19.129], [7.119, 4.778, 23.243], [8.147, 2.279, 14.65], [5.433, 6.451, 20.575], [0.129, 9.983, 20.665], [0.452, 10.026, 22.754], [6.832, 4.81, 21.139], [0.452, 6.528, 22.754], [8.561, 4.78, 24.769], [8.062, 8.313, 19.394], [7.116, 8.279, 23.246], [1.87, 4.776, 23.238], [1.635, 1.181, 21.121], [2.68, 4.981, 19.108], [2.758, 1.077, 19.482], [9.592, 4.734, 20.591], [4.452, 10.027, 24.344], [1.581, 8.272, 21.13], [4.353, 4.572, 20.402], [1.597, 4.856, 20.962], [8.176, 4.844, 19.104], [1.869, 1.278, 23.237], [9.705, 6.528, 24.341], [6.818, 10.078, 19.158], [5.749, 4.777, 24.714], [7.633, 8.257, 17.236], [4.452, 6.526, 24.344], [5.704, 3.026, 22.759], [8.188, 1.242, 19.434], [9.522, 8.247, 20.917], [8.128, 9.771, 14.842], [3.307, 8.277, 24.765], [4.336, 8.271, 20.96], [0.5, 1.278, 24.709], [6.886, 1.269, 21.108], [4.006, 4.201, 17.598], [6.998, 3.064, 19.151], [0.314, 3.012, 20.57], [2.98, 10.028, 22.954], [8.229, 10.028, 22.957], [5.748, 8.277, 24.718], [4.134, 10.047, 14.385], [9.612, 1.289, 20.939], [7.627, 0.947, 15.576], [8.567, 6.869, 14.996], [1.964, 2.891, 19.24], [0.061, 8.66, 16.953], [2.105, 2.586, 16.095], [10.254, 2.912, 16.558], [9.648, 2.726, 18.921], [5.893, 0.826, 15.601], [1.48, 6.756, 19.04], [1.402, 4.663, 17.479], [8.178, 1.28, 17.22], [6.923, 3.245, 11.507], [2.476, 9.918, 16.129], [1.523, 9.985, 19.16], [0.215, 8.359, 12.01], [0.774, 9.669, 15.722], [0.731, 8.642, 14.269], [3.111, 4.036, 16.054], [8.57, 7.931, 12.123], [0.065, 4.232, 14.591], [10.495, 6.264, 16.692], [1.303, 5.393, 12.503], [7.501, 8.135, 15.5], [4.32, 3.427, 14.739]]}, "structure_after_r2SCAN": {"cell_angstrom": [10.5, 10.5, 30.0], "elements": "O O O Si O Si Si Si Si O O O Si O O Si O O Si O Si O O Si O Si O Si O Si O O O O O Si O O Si O Si O O O O O O Si O O O O O O O Si O Si Si Si Si O Si O O O O O Si O O O O Hf O Hf Hf O O O O O O O O O Hf Hf O O O Hf O Hf O O O O Hf O Hf O O O Hf O Hf Hf O O O O Hf Hf Hf O Hf Hf O Hf O O O Hf Hf Hf O O O Hf O Hf O O O O O O O O Hf O O O Pm O Mo O O O O Pm O O O O O O O O Pm Mo O Mo O O Pm O Mo O", "tags": "10100111100101111100001100001000111111010101001000010001111010110101010022122122122221112121112222212211211121221221111211112212122111212111122211111111111111111111111111", "positions_angstrom": [[3.045, 1.252, 13.61], [8.64, 5.703, 7.51], [4.303, 9.878, 8.509], [5.654, 4.928, 6.701], [6.681, 10.021, 8.81], [5.452, 0.508, 8.793], [0.201, 4.196, 13.006], [3.935, 2.517, 13.262], [1.545, 4.771, 9.187], [6.353, 4.644, 8.147], [8.553, 8.902, 7.392], [0.701, 2.814, 12.241], [1.719, 0.686, 8.492], [10.059, 10.473, 12.184], [7.078, 5.854, 11.507], [9.001, 0.494, 11.12], [3.618, 7.966, 10.258], [9.43, 1.93, 10.522], [2.967, 1.622, 5.922], [2.766, 3.223, 5.611], [8.082, 9.222, 8.89], [2.188, 3.916, 7.98], [7.692, 7.824, 9.676], [0.429, 2.509, 10.67], [8.873, 7.211, 5.363], [7.969, 4.474, 8.357], [9.904, 9.843, 5.351], [2.728, 4.519, 6.565], [9.03, 4.438, 17.08], [0.227, 0.651, 5.892], [0.451, 7.987, 6.733], [4.494, 1.259, 5.429], [9.235, 4.544, 12.344], [9.16, 9.953, 9.841], [8.449, 4.523, 9.843], [3.21, 8.753, 8.934], [1.474, 1.592, 9.819], [3.908, 6.243, 12.217], [8.563, 2.838, 5.969], [3.555, 8.795, 12.708], [8.208, 5.837, 5.94], [7.46, 0.63, 11.628], [2.876, 1.287, 7.516], [5.325, 1.741, 12.766], [8.455, 3.114, 7.583], [5.592, 3.574, 5.835], [3.442, 3.603, 12.153], [9.53, 8.482, 6.179], [0.432, 0.506, 7.508], [6.58, 5.996, 5.892], [1.726, 0.815, 5.23], [1.908, 9.706, 9.166], [4.114, 5.325, 6.826], [0.811, 6.047, 8.519], [7.326, 1.817, 5.554], [7.324, 7.438, 11.239], [5.87, 8.076, 11.628], [4.275, 7.761, 11.739], [2.858, 5.08, 11.837], [1.43, 6.865, 7.267], [6.298, 1.768, 11.477], [1.761, 5.754, 6.116], [7.947, 4.508, 11.372], [0.423, 3.927, 9.918], [8.563, 4.352, 5.284], [5.382, 1.347, 10.186], [5.712, 1.647, 7.668], [2.688, 5.194, 10.226], [5.797, 2.002, 6.097], [10.583, 0.392, 15.726], [2.737, 7.598, 7.897], [9.898, 2.016, 5.588], [8.412, 2.772, 22.78], [9.886, 9.772, 24.164], [4.243, 9.696, 18.903], [9.888, 2.772, 24.165], [2.048, 8.021, 23.061], [9.561, 6.442, 18.734], [0.682, 4.52, 24.532], [3.162, 6.271, 22.777], [6.068, 7.944, 14.736], [5.882, 6.273, 22.583], [8.74, 1.023, 24.593], [3.489, 4.522, 24.591], [8.41, 6.275, 22.781], [4.181, 6.4, 18.918], [5.903, 2.847, 20.515], [3.088, 8.052, 19.395], [0.681, 8.022, 24.535], [7.016, 8.018, 20.858], [5.881, 9.772, 22.584], [5.678, 9.787, 20.426], [7.034, 6.214, 18.963], [0.348, 6.295, 20.415], [0.635, 2.771, 22.577], [5.93, 1.021, 24.54], [3.164, 2.772, 22.776], [8.741, 8.024, 24.593], [4.635, 2.77, 24.167], [4.613, 1.219, 20.362], [7.299, 1.023, 23.068], [3.488, 1.022, 24.59], [2.476, 5.537, 15.386], [9.491, 9.75, 18.937], [7.3, 4.523, 23.067], [8.623, 2.003, 14.486], [5.636, 6.209, 20.405], [0.329, 9.727, 20.481], [0.632, 9.77, 22.578], [7.024, 4.566, 20.958], [0.633, 6.272, 22.578], [8.742, 4.524, 24.592], [8.262, 8.066, 19.21], [7.297, 8.023, 23.07], [2.051, 4.52, 23.061], [1.83, 0.914, 20.941], [2.873, 4.735, 18.976], [2.969, 0.824, 19.317], [9.796, 4.462, 20.373], [4.632, 9.771, 24.168], [1.766, 8.027, 20.951], [4.555, 4.303, 20.212], [1.784, 4.598, 20.808], [8.357, 4.617, 18.918], [2.05, 1.022, 23.061], [9.886, 6.272, 24.164], [7.025, 9.832, 18.992], [5.93, 4.521, 24.537], [7.774, 8.065, 17.053], [4.633, 6.27, 24.167], [5.885, 2.771, 22.583], [8.4, 0.989, 19.267], [9.709, 7.989, 20.728], [8.531, 9.484, 14.702], [3.488, 8.022, 24.589], [4.525, 8.028, 20.798], [0.681, 1.023, 24.532], [7.084, 1.019, 20.934], [4.102, 4.048, 17.38], [7.225, 2.809, 18.988], [0.525, 2.746, 20.386], [3.16, 9.772, 22.777], [8.41, 9.773, 22.78], [5.929, 8.022, 24.542], [4.33, 10.084, 14.273], [9.802, 1.033, 20.777], [8.009, 0.674, 15.369], [8.727, 6.57, 14.902], [2.217, 2.647, 19.104], [0.428, 8.269, 16.808], [2.15, 2.445, 15.896], [10.396, 2.677, 16.44], [9.92, 2.402, 18.721], [6.274, 0.578, 15.212], [1.69, 6.491, 18.89], [1.477, 4.364, 17.386], [8.342, 1.072, 17.048], [6.961, 3.232, 11.487], [2.766, 9.694, 15.931], [1.727, 9.739, 18.975], [0.178, 8.441, 11.989], [1.037, 9.413, 15.647], [0.853, 8.552, 14.103], [3.053, 3.97, 15.943], [8.581, 7.918, 12.118], [0.142, 4.199, 14.597], [10.645, 5.963, 16.492], [1.349, 5.322, 12.484], [7.709, 7.914, 15.312], [4.255, 3.44, 14.581]]}, "notes_on_the_results": {"known_limit": "Where our DFT code holds a lanthanide's 4f shell in the core, it uses pslibrary's PAW files with an added f projector. That projector was set by agreement with VASP, so a repeat in VASP isn't wholly independent. "}, "run_times": ["melt and quench of 2 cells with the learned potential PET-MAD, 64 runs (170 atoms): 2,472 to 7,018 s each on 4 vCPUs (AMD EPYC, Intel Xeon).", "r²SCAN relaxation in our DFT code, 126 runs (170 atoms): 130 to 1,284 s each on 16 vCPUs (AMD EPYC, Intel Xeon).", "HSE06 single point in our DFT code, 4 runs (170 atoms): 498 to 1,972 s each on 16 vCPUs (AMD EPYC, Intel Xeon)."]}